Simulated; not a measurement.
{"formula": "LiNi2AtO6", "space_group": "R3", "property": "band gap", "method": {"name": "HSE06, without phonons or spin–orbit coupling, but for the values that name the coupling", "program": "dft", "known_error": "In our tests on 44 magnetic insulators of 3d metals, HSE06 missed the measured gap, mostly an edge of absorption, by 0.7 eV on average, and was usually too wide."}, "notes": ["The least direct gap is taken within one spin.", "HSE06's band edges were sought on its k-mesh, at points where the ground state's bands lie at or near their edges, and where its own levels pointed to a narrower gap. So a place that symmetry doesn't fix is usually taken from those bands, and is only rough.", "That is with the moments along c, and is only an estimate, since a magnet's band edges may be other states in the two methods.", "Coordinates of k are in the reciprocal axes of the conventional cell.", "The remaining notes are on the crystal's structure and ground state.", "Nearly all the compounds of At from which the hull is built are copies of like elements' compounds, so a missing competing phase is likelier than usual.", "Spin–orbit coupling, left out unless a result names it, is strong in At. In our r²SCAN tests it raised four astatides' formation energies by 0.2 eV per At atom, lowered KAtF₄'s by as much, and narrowed the astatides' gaps by up to 0.9 eV.", "r²SCAN+U can choose the wrong magnetic order, or give one to a crystal that really has none."], "structure": {"cell": {"a": 5.193, "c": 14.14}, "sites": [["Li", "3a", 0, 0, 0], ["Ni", "3a", 0, 0, 0.213], ["Ni", "3a", 0, 0, 0.7213], ["At", "3a", 0, 0, 0.523], ["O", "9b", 0.0051, 0.3171, 0.1213], ["O", "9b", 0.0445, 0.6822, 0.2827]], "relaxed_in": "r²SCAN+U (U = 2.4 eV on Ni)", "starting_structure": "a guess, made by putting other elements into another crystal's structure, with its cell estimated from like compounds, by learned potentials and a fit to DFT's volumes"}, "values": {"band_gap_eV": 1.67, "gap_type": "indirect", "valence_top_at": "near k = (0.35, 0.15, 0.35)", "conduction_bottom_at": "Γ", "least_direct_gap_eV": 1.74, "least_direct_gap_at": "Γ", "band_gap_with_spin_orbit_eV": 1.69, "sizes_of_the_largest_moments_within_atomic_spheres_μB": {"Ni": 1.7}}, "ground_state": {"method": "r²SCAN+U", "program": "dft", "energy_above_hull_meV_per_atom": 83, "band_gap_eV": 0.75, "band_gap_with_spin_orbit_eV": 0.77, "magnetic_order": "ferrimagnetic"}, "notes_on_the_results": {"notes": ["Both edges belong to the spin of the positive moments.", "The gap with spin–orbit coupling is HSE06's, plus the 0.02 eV that the coupling adds to the gap in r²SCAN+U on this structure.", "The coupling changes the ground state's gap by at most a third, and on average narrows its direct gaps by under a third of the least one, so the bands are taken not to be inverted by it.", "The remaining notes are on the crystal's structure and ground state.", "Its opposed Ni moments are equal, as in an antiferromagnet, and it counts as ferrimagnetic only because no symmetry relates their sites."]}, "run_times": {"this_property": ["HSE06 single point with band energies (10 atoms, 4×4×4 k-mesh, bands at 2 k-points, spin-polarised): 79 s on 16 vCPUs (Intel Xeon)."]}}